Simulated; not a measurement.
{"formula": "Fr2OsBr6", "space_group": "Fm-3m", "property": "Bader charges", "method": {"name": "r²SCAN+rVV10, with Bader's analysis of the density", "program": "our DFT code", "known_error": "In our tests on over 100 crystals, our DFT code's and VASP's mean charges of an element differed by 0.01 e in the median, and by about 0.3 e at most, in perchlorates, where our DFT code's match a calculation with all the electrons."}, "notes": ["A Bader charge is not an oxidation state: in a salt it's usually smaller, and in an alloy it also counts how the atoms share the space.", "Our own script averages the atoms' charges, and gives any maximum of the density on a bond between two like atoms of a non-metal or metalloid to those atoms.", "The values leave out spin–orbit coupling.", "The remaining notes are on the crystal's structure and ground state.", "Nearly all the compounds of Fr from which the hull is built are copies of like elements' compounds, so a missing competing phase is likelier than usual.", "The ground state's band edges weren't searched for again with spin–orbit coupling, so its gap with that may be too wide. The ground state's two gaps alone don't show whether spin–orbit coupling has inverted the bands.", "Without a U, the gap in r²SCAN+rVV10 of a compound with moments on an open d shell can be several times too narrow.", "With spin–orbit coupling a gap in r²SCAN+rVV10 is usually too narrow, unless the bands are inverted, so it needn't be nearer the real one than the gap without.", "The magnetic orders were compared without spin–orbit coupling, which is strong on Os, and can change which is lowest.", "r²SCAN+rVV10 can choose the wrong magnetic order, or give one to a crystal that really has none."], "caution": "The crystal's structure or ground state is in some doubt; see the notes after the results.", "values": {"mean_charges_e": {"Fr": 0.86, "Os": 1.15, "Br": -0.48}, "mean_basin_volumes_Å3": {"Fr": 39.8, "Os": 15.5, "Br": 35.2}}, "structure": {"cell": {"a": 10.719}, "sites": [["Fr", "8c", 0.25, 0.25, 0.25], ["Os", "4a", 0, 0, 0], ["Br", "24e", 0.2333, 0, 0]], "relaxed_in": "r²SCAN+rVV10", "starting_structure": "a guess, made by putting other elements into another crystal's structure, with its cell estimated from like compounds, by learned potentials and a fit to DFT's volumes"}, "ground_state": {"method": "r²SCAN+rVV10", "program": "our DFT code", "energy_above_hull_meV_per_atom": 0, "magnetic_order": "antiferromagnetic"}, "notes_on_the_results": {"notes": ["The remaining notes are on the crystal's structure and ground state.", "In its magnetic order, a distortion strains the crystal by up to 0.5% and shifts atoms by up to 0.01 Å, which is averaged out in the structure that is given.", "By the formula's charges, its Os has four 5d electrons, and in an octahedron spin–orbit coupling usually leaves such an ion with no moment (J = 0). So the real crystal may well have no moments on Os, and no order of them. In our tests K₂OsBr₆ and Ba₂YIrO₆ kept their moments even with the coupling, though both are really non-magnetic (Warzanowski et al., doi:10.1103/PhysRevB.108.125120, 2023; and Hammerath et al., arXiv:1707.06027, 2017)."]}, "run_times": {"this_property": ["Our DFT code, r²SCAN+rVV10 single point with Bader charges (36 atoms, 64 k-points, spin-polarised): 2.5 min on 16 vCPUs (AMD EPYC)."]}}